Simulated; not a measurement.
{"formula": "Ga2Hf5N3", "space_group": "R-3m", "property": "Raman spectrum", "method": {"name": "harmonic modes at Γ, from force constants by perturbation theory in r²SCAN", "program": "The DFT code, with our own scripts for the modes and their symmetries", "known_error": "In our tests on 8 metals, half of 23 measured Raman lines were met within 2.1%, but three were 13 to 15% off."}, "notes": ["Only a few kinds of bond are examined in naming a mode's motion, so it may also stretch others.", "The lines' areas aren't calculated.", "The k-points can move a metal's low modes far: in our tests a denser mesh raised one by half in one metal, and made a large imaginary one real in another.", "The values leave out spin–orbit coupling."], "caution": "Some of these results are doubtful; see the notes after them.", "structure": {"cell": {"a": 3.19, "c": 49.683}, "sites": [["Ga", "6c", 0, 0, 0.0967], ["Hf", "3a", 0, 0, 0], ["Hf", "6c", 0, 0, 0.1922], ["Hf", "6c", 0, 0, 0.2806], ["N", "3b", 0, 0, 0.5], ["N", "6c", 0, 0, 0.3591]], "relaxed_in": "r²SCAN", "starting_structure": "a calculated one, made by putting other elements into a structure from the Materials Project or the Crystallography Open Database and relaxing it with the learned potential PET-OMat"}, "values": {"lines_allowed_by_symmetry": 8, "strongest_line_cm-1": null, "strongest_line_percent_of_area": null, "strongest_line_efficiency_1e-9_per_cm_per_sr": null, "total_efficiency_1e-9_per_cm_per_sr": null, "lines": [{"frequency_cm-1": 74, "symmetry": "Eg", "kinetic_energy_and_motion": "Hf 68%, Ga 31%"}, {"frequency_cm-1": 103, "symmetry": "Eg", "kinetic_energy_and_motion": "Hf 70%, Ga 29%"}, {"frequency_cm-1": 115, "symmetry": "A1g", "kinetic_energy_and_motion": "Hf 75%, Ga 24%"}, {"frequency_cm-1": 116, "symmetry": "Eg", "kinetic_energy_and_motion": "Hf 60%, Ga 40%"}, {"frequency_cm-1": 175, "symmetry": "A1g", "kinetic_energy_and_motion": "Hf 92%"}, {"frequency_cm-1": 239, "symmetry": "A1g", "kinetic_energy_and_motion": "Ga 68%, Hf 32%"}, {"frequency_cm-1": 515, "symmetry": "A1g", "kinetic_energy_and_motion": "N 99%; stretches Hf–N"}, {"frequency_cm-1": 524, "symmetry": "Eg", "kinetic_energy_and_motion": "N 99%; stretches Hf–N"}], "optical_modes_by_where_symmetry_allows_them": {"Raman": "4A1g + 4Eg", "infrared": "5A2u + 5Eu"}}, "ground_state": {"method": "r²SCAN", "program": "dft", "energy_above_hull_meV_per_atom": 49, "magnetic_order": "none"}, "notes_on_the_results": {"notes": ["In r²SCAN the crystal has no gap, so any laser would be in resonance.", "A separate calculation of its harmonic spectrum, by frozen waves, found no imaginary mode at its own wavevectors."]}, "run_times": {"this_property": ["r²SCAN DFPT Γ-point phonons with their ground state (10 atoms, 625 k-points): 1.9 h on 16 vCPUs (Intel Xeon)."]}}